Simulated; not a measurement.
{"formula": "BaYSn3", "space_group": "Cmcm", "property": "plasma frequency and Fermi velocity", "method": {"name": "r²SCAN", "program": "The DFT code and BoltzTraP2 26.3.1", "known_error": "In our tests on 28 metals, its plasma frequencies missed the measured ones by 13% in the median and were mostly too high, most of all in the magnets Fe and FeSn, at 1.7 and 2.6 times the measured."}, "notes": ["BoltzTraP2 interpolated the bands from 836 irreducible k-points. The sums over the Fermi surface are at 300 K, without spin–orbit coupling. The plasma frequency is Drude's, unscreened. All electrons are taken to have one mean free path λ, which isn't calculated. Correlations that make electrons heavier are left out."], "values": {"plasma_frequency_eV": 2.61, "rms_fermi_velocity_1e5_m_per_s": 4.37, "resistivity_times_mean_free_path_1e-16_ohm_m2": 34.4, "lowest_plasma_frequency_eV": 1.92, "highest_plasma_frequency_eV": 3.35, "resistivity_times_mean_free_path_along_best_axis_1e-16_ohm_m2": 21.6, "resistivity_times_mean_free_path_along_worst_axis_1e-16_ohm_m2": 64.5}, "structure": {"cell": {"a": 4.795, "b": 30.399, "c": 4.487}, "sites": [["Ba", "4c", 0, 0.0787, 0.25], ["Y", "4c", 0, 0.7972, 0.25], ["Sn", "4c", 0, 0.3674, 0.25], ["Sn", "4c", 0, 0.4723, 0.25], ["Sn", "4c", 0, 0.6957, 0.25]], "relaxed_in": "r²SCAN", "starting_structure": "a calculated one from the Alexandria database"}, "ground_state": {"method": "r²SCAN", "program": "dft", "energy_above_hull_meV_per_atom": 86, "magnetic_order": "none"}, "notes_on_the_results": {"notes": ["The plasma frequency is 3.35 eV along c, 2.35 along a and 1.92 along b, with a root mean square of 2.61. On their own k-mesh, these sums have 0.45 states per eV and atom at the Fermi level.", "The resistivity times λ is 21.6 × 10⁻¹⁶ Ω m² along c, 39.4 along a and 64.5 along b, with a harmonic mean of 34.4."]}, "run_times": {"this_property": ["r²SCAN single point with band energies, 7 runs (10 atoms, 140 k-points): from 15 s (bands at 56 k-points) to 54 s (bands at 320 k-points) on 16 vCPUs (Intel Xeon), summing to 4.5 min.", "BoltzTraP2, band interpolation and Boltzmann transport, 4 runs (10 atoms, 6 bands): from 3 s (56 irreducible k-points) to 5 s (836 irreducible k-points) on 4 vCPUs (AMD EPYC), summing to 15 s.", "Together these used 73 vCPU-minutes."]}}